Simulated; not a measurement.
{"material": "amorphous Si₃₉Ge₂₆Te₃₅", "nominal_atomic_percent": {"Ge": 26.0, "Si": 39.0, "Te": 35.0}, "how_its_cells_were_made": "A learned potential (a NEP) cooled 6 melts of about 100 atoms (starting temperature 1200 K) at 0.7 K/ps, under 0.3 GPa, and another, PET-MAD, annealed them. VASP, in r²SCAN+rVV10 without spin, then relaxed each glass's atoms and volume at 0 K. The melts were cooled under a load, which was chosen to bring six trial glasses near their measured densities. So fast a quench leaves more disorder than a real glass has, and the composition may really crystallise or unmix.", "cell": "Number 4 of 6. One cell's values scatter about the glass's.", "atoms_in_the_cell": {"Ge": 26, "Si": 39, "Te": 35}, "structure": {"method": "A learned potential's quench, last relaxed in r²SCAN+rVV10 by our DFT code.", "cubic_cell_side_angstrom": 14.05, "positions_angstrom": {"Ge": [[3.84, 5.68, 7.8], [5.58, 12.16, 4.75], [5.57, 11.21, 8.38], [5.36, 1.97, 7.72], [13.81, 1.37, 10.33], [2.51, 10.27, 1.86], [4.45, 8.97, 2.81], [2.06, 6.3, 10.75], [2.03, 1.9, 3.14], [9.41, 7.84, 13.68], [4.19, 6.17, 12.02], [0.19, 9.04, 2.06], [0.34, 7.67, 12.03], [10.87, 12.7, 12.56], [8.72, 6.17, 9.96], [3.9, 8.12, 8.08], [0.67, 10.15, 6.61], [1.55, 4.89, 8.64], [7.41, 8.32, 10.15], [4.64, 13.5, 2.95], [12.91, 8.91, 5.31], [2.57, 12.78, 1.77], [7.58, 4.93, 6.5], [7.26, 4.16, 10.01], [5.83, 4.3, 12.0], [6.36, 9.98, 4.08]], "Si": [[5.48, 7.23, 1.54], [12.32, 7.47, 10.72], [11.14, 3.82, 0.65], [2.47, 8.57, 9.92], [5.57, 8.19, 11.82], [7.33, 13.44, 5.77], [7.67, 3.1, 0.83], [5.31, 0.05, 13.37], [13.09, 0.5, 0.68], [7.3, 12.79, 8.01], [0.47, 9.38, 8.88], [3.1, 8.1, 4.54], [2.97, 9.54, 6.35], [3.83, 9.74, 11.44], [8.51, 2.11, 9.66], [8.96, 10.22, 10.37], [8.12, 4.06, 2.94], [3.01, 1.49, 7.38], [9.2, 11.55, 8.44], [9.09, 7.71, 2.08], [2.6, 13.2, 7.37], [9.63, 2.13, 14.03], [7.31, 6.33, 2.81], [7.19, 8.86, 6.09], [6.12, 8.92, 8.18], [6.88, 6.72, 5.11], [6.72, 0.6, 9.33], [6.46, 1.53, 5.65], [11.12, 9.48, 11.14], [11.04, 5.95, 13.66], [10.27, 1.7, 8.04], [10.49, 4.3, 2.85], [8.04, 3.09, 5.09], [9.94, 1.89, 5.68], [4.12, 11.59, 6.55], [13.25, 2.83, 0.39], [5.86, 4.32, 8.08], [4.47, 11.76, 10.42], [6.03, 13.34, 11.23]], "Te": [[10.54, 13.96, 1.03], [5.29, 2.5, 0.04], [11.03, 13.34, 8.62], [11.28, 9.95, 13.65], [5.0, 1.94, 3.65], [13.59, 13.01, 12.87], [1.55, 2.7, 5.7], [4.37, 5.89, 5.07], [12.92, 10.94, 10.07], [2.79, 13.93, 13.42], [3.59, 5.94, 0.55], [9.64, 13.56, 4.78], [2.19, 12.64, 9.81], [0.4, 12.74, 6.29], [13.08, 7.32, 8.32], [12.5, 10.63, 3.26], [11.91, 2.9, 4.45], [2.32, 2.42, 9.68], [13.46, 6.62, 0.19], [8.66, 10.13, 2.81], [7.76, 5.26, 13.54], [0.77, 7.2, 4.14], [0.27, 13.83, 2.82], [10.93, 6.7, 3.56], [7.87, 11.77, 12.14], [12.51, 2.82, 8.36], [9.78, 5.71, 7.6], [6.47, 12.87, 1.19], [2.09, 9.81, 13.29], [0.58, 3.93, 2.17], [10.1, 1.52, 11.61], [13.95, 3.49, 12.11], [9.59, 9.67, 6.7], [6.37, 9.04, 14.04], [11.0, 5.27, 11.12]]}}, "density": {"method": "The volume that VASP's r²SCAN+rVV10 gave after the learned potential's quench.", "known_error": "It was about 4% under the measured density in 32 chalcogenide glasses and films.", "g_per_cm3": 4.46}, "thermal_conductivity": {"method": "Calculated by the harmonic theory of Allen and Feldman, in r²SCAN+rVV10 without spin, by our plane-wave PAW DFT code. That relaxed the cell's atoms again at its volume, to 0.003 eV/Å, and found its force constants by perturbation theory, at 300 eV and Γ. They were interpolated to 4×4×4 wavevectors. The long-ranged forces of the Born charges are left out in this cell, where the filled and empty levels at that k-point, which may be a defect's, lie within 0.5 eV, and the levels there are smeared by 0.05 eV. A mode's diffusivity sums its couplings to the others by the heat flux, and we gave that sum's delta function a Gaussian's standard deviation of 0.52 meV, which is four spacings of the lower half of the modes. The modes have Bose–Einstein statistics, and the structure is frozen at every temperature. Anharmonicity, the long free paths of sound waves, any electrons' heat and a film's interfaces are left out.", "known_error": "It usually reads low, and it failed its check on changes. For about 35 chalcogenide glasses and films at room temperature, it gave a median of about 0.75 of the measured value, and 0.6 to 1.15 for eight in ten. Most bulk selenides read about 0.7, as did Ge₂Sb₂Te₅, the best-measured film, while one laboratory's films and two Te-rich glasses mostly read high. It followed the changes among bulk Ge–Ga–Se glasses, but among like tellurides it did worse than assuming none. Other temperatures are unchecked, and many such glasses soften or crystallise below 600 K.", "at_300_k_w_per_m_k": 0.183, "along_x_y_and_z_at_300_k_w_per_m_k": [0.158, 0.201, 0.189], "by_temperature_w_per_m_k": {"100 K": 0.157, "150 K": 0.17, "200 K": 0.177, "250 K": 0.181, "300 K": 0.183, "400 K": 0.185, "500 K": 0.186, "600 K": 0.187}}, "run_times": ["r²SCAN+rVV10 relaxation, perturbation theory and Allen–Feldman sums in our DFT code (100 atoms): 696 s on 16 vCPUs (AMD EPYC)."]}